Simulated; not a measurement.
{"formula": "Ra2CoMoO6", "space_group": "Fm-3m", "property": "refractive index and optical absorption", "method": {"name": "r²SCAN+U by independent particles, moved to HSE06's gap, without excitons, local fields, phonons or spin–orbit coupling", "program": "dft", "known_error": "We have no test on magnets, and in our tests on 54 other crystals with direct gaps over 1.2 eV, it missed the refractive index measured below the gap by 3% on average."}, "notes": ["In a magnet one shift for all transitions is crude, and those within an ion's own shell, which colour many such crystals, are missing. Its magnetic order, with its orbitals, has less symmetry than the given structure, and so adds to any difference between polarisations. Domains, or warmth, would average that part out.", "The onsets share the error of HSE06's gap. In our tests on 44 magnetic insulators of 3d metals, HSE06 missed the measured gap, mostly an edge of absorption, by 0.7 eV on average, and was usually too wide.", "The remaining notes are on the crystal's structure and ground state.", "Nearly all the compounds of Ra from which the hull is built are copies of like elements' compounds, so a missing competing phase is likelier than usual.", "In our tests on oxides, the gap in r²SCAN with a U missed measured ones by 0.5 eV on average, and was about as often too wide as too narrow.", "r²SCAN+U can choose the wrong magnetic order, or give one to a crystal that really has none."], "caution": "Some of these results are doubtful; see the notes after them.", "values": {"refractive_index_at_long_wavelengths": 2.32, "electronic_permittivity": 5.39, "refractive_index_at_589_nm": 2.45, "abbe_number": 13, "onset_of_direct_absorption_at_1_per_μm_eV": 3.27, "onset_above_band_gap_eV": 0.23, "onset_of_direct_absorption_at_10_per_μm_eV": 3.53, "direct_absorption_at_589_nm_per_μm": 0, "efficiency_of_an_ideal_solar_cell_0.5_μm_thick_by_direct_absorption_percent": 2.5}, "structure": {"cell": {"a": 8.226}, "sites": [["Ra", "8c", 0.25, 0.25, 0.25], ["Co", "4a", 0, 0, 0], ["Mo", "4b", 0.5, 0.5, 0.5], ["O", "24e", 0.2646, 0, 0]], "relaxed_in": "r²SCAN+U (U = 2.3 eV on Co and 2.7 eV on Mo)", "starting_structure": "a guess, made by putting other elements into another crystal's structure, with its cell estimated from like compounds, by learned potentials and a fit to DFT's volumes"}, "ground_state": {"method": "r²SCAN+U", "program": "dft", "energy_above_hull_meV_per_atom": 0, "magnetic_order": "antiferromagnetic"}, "notes_on_the_results": {"notes": ["Every transition is moved up by 0.67 eV, which makes the least direct gap 3.03 eV, as in HSE06. That is also its band gap.", "The transition across r²SCAN+U's least direct gap is forbidden or nearly so: its Kane energy 2|p|²/m is under 0.01 eV. The first transition at that point whose mean Kane energy is 1 eV or more lies 1.15 eV higher.", "Some polarisation reaches 1 per μm at 3.24 eV, and at 3.34 eV all of them do, a spread of 0.11 eV.", "Up to 10 eV, the mean ε₂, smoothed by 0.1 eV, has a peak of 9.4 at 4.9 eV.", "Sunlight (AM1.5G) offers 1.7 mA/cm² above the band gap of 3.03 eV, of which a film 500 nm thick on a mirror, with no reflection at its front, absorbs 1.0. With only the radiative loss of a perfect absorber with that gap, a film's efficiency would be 2.5%.", "The order of its spins splits polarisations that the given structure makes alike, so the spread of the onsets is unsure, and the birefringence may owe something to that order."]}, "run_times": {"this_property": ["HSE06 single point with band energies (20 atoms, 24 k-points, bands at 4 k-points, spin-polarised): 52 s on 32 vCPUs (AMD EPYC).", "r²SCAN+U single point with independent-particle optics, 2 runs (20 atoms, 200 k-points, spin-polarised): 61 s (1 k-point for the optics, 69 empty bands) and 30 min (100 empty bands, k·p interpolation between the k-points) on 16 vCPUs (AMD EPYC).", "Together these used 8.7 vCPU-hours."]}}